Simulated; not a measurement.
{"formula": "Sr2ZnGa3", "space_group": "Cm", "property": "optical response and colour of a metal", "method": {"name": "r²SCAN", "program": "dft", "known_error": "In our tests on 21 metals, its reflectance near 633 nm missed the measured one by 4 percentage points in the median, but by 19 to 28 in copper, TiN and AuAl₂, and in an earlier test by 38 in VN."}, "notes": ["The spectrum is that of independent particles, without local fields or spin–orbit coupling. The free electrons' damping isn't calculated, but taken as 0.1 eV. The transitions between bands are smeared by 0.1 eV, and their lifetimes, which would smooth peaks and dips, are left out.", "A reflectance is a flat surface's at normal incidence, and the colour is that of its mirror reflection in daylight. They and ε are means over polarisations. The film is free-standing and has that mean ε, and the sunlight is AM1.5G. The sphere is far smaller than the wavelength, and a value for a range is a mean over photon energy.", "The lowest plasmon is taken as the first energy at which ε₁ rises through zero with an ε₂ under 2, or under 5 if that zero is sharp. The strongest peak of energy loss can lie far higher. Over 8 eV ε₁ often grazes zero, so the plasmon can be many eV wide, and another zero could have counted. Its energy hasn't been tested against measurement."], "structure": {"cell": {"a": 11.015, "b": 4.614, "c": 7.722, "beta": 134.32}, "sites": [["Sr", "2a", 0, 0, 0], ["Sr", "2a", 0.0944, 0, 0.597], ["Zn", "2a", 0.3786, 0, 0.5623], ["Ga", "2a", 0.3874, 0, 0.2034], ["Ga", "2a", 0.7086, 0, 0.0232], ["Ga", "2a", 0.7115, 0, 0.3993]], "relaxed_in": "r²SCAN", "starting_structure": "a guess, made by putting other elements into another crystal's structure, and relaxing or resizing it with learned potentials"}, "values": {"unscreened_plasma_energy_of_free_electrons_eV": 3.39, "least_unscreened_plasma_energy_over_polarisations_eV": 2.92, "polarisation_of_plasmon_and_onset": "in the direction in which the crystal conducts best", "lowest_plasmon_eV": 12.07, "interband_onset_eV": null, "reflectance_percent": {"450 nm": 57, "550 nm": 59, "633 nm": 52, "650 nm": 53}, "permittivity_at_633_nm": {"ε1": 8.1, "ε2": 24}, "interband_ε2": {"0.5 eV": 19, "0.75 eV": 19, "1 eV": 19, "1.25 eV": 23, "1.5 eV": 20, "2 eV": 24, "3 eV": 18, "5 eV": 4.2}, "colour_CIELAB": {"L*": 80, "a*": -5, "b*": 0, "C*": 5}, "sunlight_absorbed_by_an_opaque_piece_percent": 46, "daylight_through_a_10_nm_film_percent": 16, "width_of_hyperbolic_range_eV": 0.0, "absorption_of_a_small_sphere_in_water_um2_per_um3": {"400 to 700 nm": 12, "700 to 1350 nm": 4.4}, "mean_interband_ε2_from_800_to_2500_nm": 20}, "ground_state": {"method": "r²SCAN", "program": "dft", "energy_above_hull_meV_per_atom": 16, "magnetic_order": "none"}, "notes_on_the_results": {"notes": ["The free electrons' plasma energy is 3.39 eV (4.0 along b, 3.2 at 24° from a and 2.9 at 20° from c). The plasmon is given for light polarised in the direction in which the crystal conducts best. That polarisation's ε₁ first rises through zero at 0.77 eV, but with an ε₂ of 25 that is too damped to count as a plasmon. The lowest zero that is sharp, or has little loss, is the plasmon at 12.07 eV.", "Up to 8 eV, the mean ε₂ of the transitions between bands has a local peak of 30 at 2.2 eV. For light polarised in the direction in which the crystal conducts best, the ε₂ of the transitions between bands is already over 1 at 0.3 eV, the lowest energy that is looked at, so no onset is given. A clear window, in which it stays under 1 just above the plasmon, is looked for only where the plasmon lies under 5 eV.", "At 633 nm, depending on the polarisation, the reflectance runs from 49 to 56%, a contrast of 7 points.", "The absorption of a small sphere of it in water has no strong, clear peak between 0.5 and 5 eV, but rises to 130 μm² per μm³ by 5 eV. The sphere's plasmon needs ε₁ near −3.5 and a small ε₂.", "From 0.57 eV to 0.77 eV, ε₁ is negative for one polarisation and positive for another, and that is the widest of several such stretches. But to count as hyperbolic it has to be larger in size than ε₂ in both, and no such range is 0.05 eV wide. Within that stretch it comes nearest at 0.66 eV, where ε is −8.2 + 25i along b and 4.1 + 12i at 20° from c."]}, "run_times": {"this_property": ["r²SCAN single point with independent-particle optics (6 atoms, 480 k-points, 50 empty bands, k·p interpolation between the k-points): 30 min on 4 vCPUs (AMD EPYC)."]}}